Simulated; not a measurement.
{"formula": "RbNpVO6", "space_group": "C2", "property": "refractive index and optical absorption", "method": {"name": "r²SCAN by independent particles, moved to HSE06's gap, without excitons, local fields, phonons or spin–orbit coupling", "program": "dft", "known_error": "We have no test on magnets, and in our tests on 54 other crystals with direct gaps over 1.2 eV, it missed the refractive index measured below the gap by 3% on average."}, "notes": ["Spin–orbit coupling, which is left out, splits a partly filled f shell, and may change the gap and this spectrum markedly.", "The onsets share the error of HSE06's gap. We have no test on such magnets, and in our tests on four magnetic dioxides of actinides HSE06 missed the measured gap by 0.3 eV on average.", "The remaining notes are on the crystal's structure and ground state.", "A partly filled 5f shell has several states in r²SCAN, and a calculation can end in one that is up to 0.1 eV per atom above the lowest, with another gap and another ranking of the magnetic orders.", "The ground state's moments on neptunium are the spins alone, without the orbital moments that spin–orbit coupling brings. The real moments on neptunium, and their order, may be quite different, or they may vanish.", "r²SCAN puts the filled 5f levels of neptunium too high and the empty ones too low, so the real gap may be much wider than r²SCAN's, as it was by 1.5 to 2 eV in our tests of three dioxides.", "With spin–orbit coupling a gap in r²SCAN is usually too narrow, so it needn't be nearer the real one than the gap without.", "r²SCAN can choose the wrong magnetic order, or give one to a crystal that really has none."], "caution": "Some of these results are doubtful; see the notes after them.", "structure": {"cell": {"a": 5.052, "b": 11.036, "c": 6.096, "beta": 96.32}, "sites": [["Rb", "2a", 0, 0, 0], ["Np", "2b", 0, 0.702, 0.5], ["V", "2b", 0, 0.4206, 0.5], ["O", "4c", 0.141, 0.5238, 0.3417], ["O", "4c", 0.2486, 0.7028, 0.7307], ["O", "4c", 0.2466, 0.8402, 0.3501]], "relaxed_in": "r²SCAN", "starting_structure": "a calculated one from the Alexandria database"}, "values": {"refractive_index_at_long_wavelengths": 1.78, "electronic_permittivity": 3.16, "refractive_index_at_589_nm": 1.81, "refractive_index_at_589_nm_by_polarisation": {"at 27° from c": 1.69, "at 34° from a": 1.86, "along b": 1.87}, "birefringence_at_long_wavelengths": 0.165, "birefringence_at_589_nm": 0.178, "abbe_number": 33, "onset_of_direct_absorption_at_1_per_μm_eV": 4.88, "onset_above_band_gap_eV": 1.27, "onset_of_direct_absorption_at_10_per_μm_eV": 5.26, "direct_absorption_at_589_nm_per_μm": 0, "efficiency_of_an_ideal_solar_cell_0.5_μm_thick_by_direct_absorption_percent": 0.1}, "ground_state": {"method": "r²SCAN", "program": "dft", "energy_above_hull_meV_per_atom": 5, "magnetic_order": "ferromagnetic", "kind_of_order_is_decided_in_this_method": false}, "notes_on_the_results": {"notes": ["Every transition is moved up by 2.37 eV, which makes the least direct gap 3.61 eV, as in HSE06. That is also its band gap.", "The transition across r²SCAN's least direct gap, at Γ, is forbidden or nearly so: its Kane energy 2|p|²/m is under 0.01 eV. No transition at that point up to 3.0 eV higher has a mean Kane energy of 1 eV.", "Direct absorption that is under 1 per μm, but can still matter in a thick piece, begins at the least direct gap of 3.61 eV.", "Some polarisation reaches 1 per μm at 3.98 eV, but from 3.99 to 4.86 eV none does, and only at 5.19 eV do they all. The first polarisation lies along b and the last at 23° from c, 90° apart. In between, the strongest absorption falls back to 0.00 per μm, at 4.39 eV.", "Up to 11 eV, the mean ε₂, smoothed by 0.1 eV, has 5 peaks, of which the lowest in energy and the most prominent are 3.2 at 5.5 eV, 3.0 at 6.9 eV, 3.3 at 8.7 eV and 3.2 at 10.4 eV.", "The shift exceeds the gap that it corrects, so the strength of the absorption near the edge is uncertain. Where that absorption is strong, the index is uncertain too, even at long wavelengths. In a magnet one shift for all transitions is crude, and those within an ion's own shell, which colour many such crystals, are missing. With Np, spin–orbit coupling could lower the edge by anything from almost nothing to about 1.2 eV, and no value from this spectrum is corrected for that. If p, d or f levels of Np form a band edge, spin–orbit coupling mixes them, which can brighten a weak or forbidden transition, though not one that parity forbids, and can shrink the spread between polarisations. r²SCAN misplaces the f levels of Np, so the transitions from or to them are unreliable.", "A weaker band lies below the main absorption, and the onset at 1 per μm may be either's.", "The remaining notes are on the crystal's structure and ground state.", "The magnetic order is undecided, since the lowest states are too close to rank with confidence.", "The gap depends on the order: in r²SCAN and on the same k-points, another state, with opposed spins and no net moment, has a gap that is 0.10 eV wider."]}, "run_times": {"this_property": ["HSE06 single point with band energies, 2 runs (9 atoms, 45 k-points, bands at 5 k-points, spin-polarised): 2.2 min each on 16 vCPUs (Intel Xeon).", "PBEsol+U single point, 2 runs (9 atoms, 3×3×3 k-mesh, spin-polarised): 5 to 6 s each on 4 vCPUs (AMD EPYC).", "PBEsol+U search for the lowest filling of the orbitals (9 atoms, 3×3×3 k-mesh, spin-polarised, light settings): 27 s on 4 vCPUs (AMD EPYC).", "r²SCAN single point with independent-particle optics, 2 runs (9 atoms, 240 k-points, spin-polarised): 35 s (1 k-point for the optics, 30 empty bands) and 4.6 min (51 empty bands, k·p interpolation between the k-points) on 16 vCPUs (Intel Xeon).", "Together these used 2.6 vCPU-hours."]}}